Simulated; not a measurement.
{"formula": "NH4CdCl3", "space_group": "Pnma", "property": "infrared spectrum", "method": {"name": "r²SCAN+rVV10, from the harmonic vibrations at Γ and the Born charges, with the response to a field in r²SCAN", "program": "dft", "known_error": "In our tests of r²SCAN on 200 measured infrared and Raman lines of 41 crystals, half of the frequencies were within 1.6% and nine in ten within 7%, soft ones worst, but no intensity was compared with a measurement."}, "notes": ["By symmetry, the optical modes are 17Ag + 10B1g + 17B2g + 10B3g, seen in Raman spectra alone; 16B1u + 9B2u + 16B3u, seen in infrared spectra alone; and 10Au, seen in neither.", "Only a few kinds of bond are examined in naming a mode's motion, so it may also stretch others.", "The lines are at their harmonic, transverse frequencies, and a negative one is imaginary. Stability away from Γ wasn't calculated. Intensities are areas, averaged over directions and for a mole of the formula as it's written. A relative one has the largest as 100, and is null where symmetry forbids the line. Brackets give the direction of the field that is absorbed. Only the main shares of the kinetic energy are given.", "Harmonic stretches of bonds to H lie several per cent above the real ones.", "The remaining notes are on the crystal's structure and ground state.", "The gap in r²SCAN+rVV10 is typically 20 to 30% too narrow, by our tests."], "caution": "Some of these results are doubtful; see the notes after them.", "structure": {"cell": {"a": 9.013, "b": 3.988, "c": 14.549}, "sites": [["N", "4c", 0.059, 0.25, 0.1762], ["H", "4c", 0.0282, 0.25, 0.1084], ["H", "4c", 0.4653, 0.25, 0.2841], ["H", "8d", 0.1227, 0.0445, 0.1923], ["Cd", "4c", 0.3347, 0.25, 0.9421], ["Cl", "4c", 0.2209, 0.25, 0.7826], ["Cl", "4c", 0.3309, 0.25, 0.5034], ["Cl", "4c", 0.4752, 0.25, 0.102]], "relaxed_in": "r²SCAN+rVV10", "starting_structure": "a calculated one from the Materials Project"}, "values": {"infrared_active_lines": 41, "strongest_line_cm-1": null, "as_calculated_for_the_unstable_structure": {"strongest_line_cm-1": 3388, "its_intensity_km_per_mol": 744, "total_intensity_km_per_mol": 4435, "highest_polar_longitudinal_frequency_cm-1": 3429, "lines": [{"frequency_cm-1": -169, "symmetry": "Au", "relative_intensity": null, "raman_active": false, "kinetic_energy": "H 100%", "motion": "turns NH₄ groups"}, {"frequency_cm-1": -167, "symmetry": "B3g", "relative_intensity": null, "raman_active": true, "kinetic_energy": "H 99%", "motion": "turns NH₄ groups"}, {"frequency_cm-1": -155, "symmetry": "B2u (∥ b)", "relative_intensity": 0, "raman_active": false, "kinetic_energy": "H 100%", "motion": "turns NH₄ groups"}, {"frequency_cm-1": -153, "symmetry": "B1g", "relative_intensity": null, "raman_active": true, "kinetic_energy": "H 99%", "motion": "turns NH₄ groups"}, {"frequency_cm-1": 33, "symmetry": "Au", "relative_intensity": null, "raman_active": false, "kinetic_energy": "Cd 69%, Cl 30%"}, {"frequency_cm-1": 37, "symmetry": "B1u (∥ c)", "relative_intensity": 0, "raman_active": false, "kinetic_energy": "Cd 63%, Cl 36%"}, {"frequency_cm-1": 51, "symmetry": "B2g", "relative_intensity": null, "raman_active": true, "kinetic_energy": "Cd 64%, Cl 32%"}, {"frequency_cm-1": 51, "symmetry": "Ag", "relative_intensity": null, "raman_active": true, "kinetic_energy": "Cd 68%, Cl 28%"}, {"frequency_cm-1": 53, "symmetry": "B3u (∥ a)", "relative_intensity": 0, "raman_active": false, "kinetic_energy": "Cd 66%, Cl 32%"}, {"frequency_cm-1": 57, "symmetry": "B3g", "relative_intensity": null, "raman_active": true, "kinetic_energy": "Cd 83%, Cl 17%"}, {"frequency_cm-1": 57, "symmetry": "B1g", "relative_intensity": null, "raman_active": true, "kinetic_energy": "Cd 81%, Cl 19%"}, {"frequency_cm-1": 65, "symmetry": "Ag", "relative_intensity": null, "raman_active": true, "kinetic_energy": "Cl 55%, N 24%"}, {"frequency_cm-1": 68, "symmetry": "B1g", "relative_intensity": null, "raman_active": true, "kinetic_energy": "Cl 67%, N 23%"}, {"frequency_cm-1": 71, "symmetry": "B2u (∥ b)", "relative_intensity": 1, "raman_active": false, "kinetic_energy": "Cl 52%, Cd 26%, N 18%"}, {"frequency_cm-1": 85, "symmetry": "B3u (∥ a)", "relative_intensity": 0, "raman_active": false, "kinetic_energy": "Cl 63%, N 21%"}, {"frequency_cm-1": 86, "symmetry": "B2g", "relative_intensity": null, "raman_active": true, "kinetic_energy": "Cd 68%, Cl 25%"}, {"frequency_cm-1": 86, "symmetry": "Ag", "relative_intensity": null, "raman_active": true, "kinetic_energy": "Cd 56%, Cl 30%"}, {"frequency_cm-1": 96, "symmetry": "B1u (∥ c)", "relative_intensity": 0, "raman_active": false, "kinetic_energy": "Cl 77%"}, {"frequency_cm-1": 105, "symmetry": "B3u (∥ a)", "relative_intensity": 4, "raman_active": false, "kinetic_energy": "Cl 73%"}, {"frequency_cm-1": 108, "symmetry": "B2g", "relative_intensity": null, "raman_active": true, "kinetic_energy": "Cl 78%, Cd 16%"}, {"frequency_cm-1": 111, "symmetry": "B3g", "relative_intensity": null, "raman_active": true, "kinetic_energy": "Cl 86%"}, {"frequency_cm-1": 111, "symmetry": "B1u (∥ c)", "relative_intensity": 1, "raman_active": false, "kinetic_energy": "Cl 45%, H 36%"}, {"frequency_cm-1": 112, "symmetry": "Au", "relative_intensity": null, "raman_active": false, "kinetic_energy": "Cl 87%"}, {"frequency_cm-1": 113, "symmetry": "Ag", "relative_intensity": null, "raman_active": true, "kinetic_energy": "Cl 90%"}, {"frequency_cm-1": 120, "symmetry": "B2u (∥ b)", "relative_intensity": 4, "raman_active": false, "kinetic_energy": "Cl 94%", "motion": "stretches Cd–Cl"}, {"frequency_cm-1": 121, "symmetry": "Au", "relative_intensity": null, "raman_active": false, "kinetic_energy": "Cl 98%", "motion": "stretches Cd–Cl"}, {"frequency_cm-1": 131, "symmetry": "B3g", "relative_intensity": null, "raman_active": true, "kinetic_energy": "Cl 99%", "motion": "stretches Cd–Cl"}, {"frequency_cm-1": 132, "symmetry": "B2g", "relative_intensity": null, "raman_active": true, "kinetic_energy": "Cl 59%, H 27%"}, {"frequency_cm-1": 132, "symmetry": "B1g", "relative_intensity": null, "raman_active": true, "kinetic_energy": "Cl 99%", "motion": "stretches Cd–Cl"}, {"frequency_cm-1": 147, "symmetry": "Au", "relative_intensity": null, "raman_active": false, "kinetic_energy": "Cl 39%, N 30%, Cd 20%", "motion": "stretches Cd–Cl"}, {"frequency_cm-1": 150, "symmetry": "B3u (∥ a)", "relative_intensity": 14, "raman_active": false, "kinetic_energy": "Cl 50%, H 22%, Cd 15%", "motion": "stretches Cd–Cl"}, {"frequency_cm-1": 151, "symmetry": "B2g", "relative_intensity": null, "raman_active": true, "kinetic_energy": "H 37%, Cl 32%, N 29%"}, {"frequency_cm-1": 152, "symmetry": "Ag", "relative_intensity": null, "raman_active": true, "kinetic_energy": "Cl 76%, H 22%", "motion": "stretches Cd–Cl"}, {"frequency_cm-1": 159, "symmetry": "B2u (∥ b)", "relative_intensity": 14, "raman_active": false, "kinetic_energy": "Cl 76%, Cd 22%", "motion": "stretches Cd–Cl"}, {"frequency_cm-1": 161, "symmetry": "B3g", "relative_intensity": null, "raman_active": true, "kinetic_energy": "N 63%, H 26%", "motion": "shifts NH₄ groups"}, {"frequency_cm-1": 162, "symmetry": "B1u (∥ c)", "relative_intensity": 0, "raman_active": false, "kinetic_energy": "H 33%, Cl 32%, N 28%"}, {"frequency_cm-1": 164, "symmetry": "B2g", "relative_intensity": null, "raman_active": true, "kinetic_energy": "Cl 61%, H 29%"}, {"frequency_cm-1": 170, "symmetry": "B1u (∥ c)", "relative_intensity": 7, "raman_active": false, "kinetic_energy": "Cl 62%, N 21%"}, {"frequency_cm-1": 170, "symmetry": "B3u (∥ a)", "relative_intensity": 2, "raman_active": false, "kinetic_energy": "Cl 86%", "motion": "stretches Cd–Cl"}, {"frequency_cm-1": 171, "symmetry": "Au", "relative_intensity": null, "raman_active": false, "kinetic_energy": "Cl 45%, N 33%", "motion": "stretches Cd–Cl"}, {"frequency_cm-1": 173, "symmetry": "B1g", "relative_intensity": null, "raman_active": true, "kinetic_energy": "Cl 49%, N 28%", "motion": "stretches Cd–Cl"}, {"frequency_cm-1": 176, "symmetry": "Ag", "relative_intensity": null, "raman_active": true, "kinetic_energy": "N 57%, Cl 19%, H 17%", "motion": "shifts NH₄ groups"}, {"frequency_cm-1": 177, "symmetry": "B1u (∥ c)", "relative_intensity": 0, "raman_active": false, "kinetic_energy": "Cl 86%", "motion": "stretches Cd–Cl"}, {"frequency_cm-1": 178, "symmetry": "B3u (∥ a)", "relative_intensity": 6, "raman_active": false, "kinetic_energy": "N 47%, H 29%, Cl 23%", "motion": "shifts NH₄ groups"}, {"frequency_cm-1": 178, "symmetry": "B2u (∥ b)", "relative_intensity": 22, "raman_active": false, "kinetic_energy": "H 47%, N 34%, Cl 19%"}, {"frequency_cm-1": 181, "symmetry": "B3g", "relative_intensity": null, "raman_active": true, "kinetic_energy": "Cl 80%", "motion": "stretches Cd–Cl"}, {"frequency_cm-1": 183, "symmetry": "B2g", "relative_intensity": null, "raman_active": true, "kinetic_energy": "Cl 66%, N 20%", "motion": "stretches Cd–Cl"}, {"frequency_cm-1": 184, "symmetry": "B1g", "relative_intensity": null, "raman_active": true, "kinetic_energy": "H 45%, Cl 41%", "motion": "stretches Cd–Cl"}, {"frequency_cm-1": 186, "symmetry": "Ag", "relative_intensity": null, "raman_active": true, "kinetic_energy": "H 52%, Cl 26%"}, {"frequency_cm-1": 188, "symmetry": "B3u (∥ a)", "relative_intensity": 4, "raman_active": false, "kinetic_energy": "Cl 47%, H 36%", "motion": "stretches Cd–Cl"}, {"frequency_cm-1": 193, "symmetry": "B1u (∥ c)", "relative_intensity": 4, "raman_active": false, "kinetic_energy": "Cl 39%, Cd 28%, H 26%", "motion": "stretches Cd–Cl"}, {"frequency_cm-1": 200, "symmetry": "Ag", "relative_intensity": null, "raman_active": true, "kinetic_energy": "Cl 72%, Cd 16%", "motion": "stretches Cd–Cl"}, {"frequency_cm-1": 201, "symmetry": "B2g", "relative_intensity": null, "raman_active": true, "kinetic_energy": "Cl 56%, N 18%, H 16%", "motion": "stretches Cd–Cl"}, {"frequency_cm-1": 202, "symmetry": "Au", "relative_intensity": null, "raman_active": false, "kinetic_energy": "H 93%", "motion": "turns NH₄ groups"}, {"frequency_cm-1": 203, "symmetry": "B2u (∥ b)", "relative_intensity": 0, "raman_active": false, "kinetic_energy": "H 67%, N 19%", "motion": "turns NH₄ groups"}, {"frequency_cm-1": 204, "symmetry": "B3g", "relative_intensity": null, "raman_active": true, "kinetic_energy": "H 87%", "motion": "turns NH₄ groups"}, {"frequency_cm-1": 206, "symmetry": "B1g", "relative_intensity": null, "raman_active": true, "kinetic_energy": "H 56%, Cl 24%, N 18%"}, {"frequency_cm-1": 213, "symmetry": "B1u (∥ c)", "relative_intensity": 19, "raman_active": false, "kinetic_energy": "Cl 67%", "motion": "stretches Cd–Cl"}, {"frequency_cm-1": 221, "symmetry": "Ag", "relative_intensity": null, "raman_active": true, "kinetic_energy": "Cl 80%", "motion": "stretches Cd–Cl"}, {"frequency_cm-1": 222, "symmetry": "B2g", "relative_intensity": null, "raman_active": true, "kinetic_energy": "Cl 84%", "motion": "stretches Cd–Cl"}, {"frequency_cm-1": 230, "symmetry": "B3u (∥ a)", "relative_intensity": 3, "raman_active": false, "kinetic_energy": "Cl 61%, H 20%, N 16%"}, {"frequency_cm-1": 233, "symmetry": "B1u (∥ c)", "relative_intensity": 0, "raman_active": false, "kinetic_energy": "Cl 84%", "motion": "stretches Cd–Cl"}, {"frequency_cm-1": 233, "symmetry": "B3u (∥ a)", "relative_intensity": 3, "raman_active": false, "kinetic_energy": "Cl 61%, N 27%"}, {"frequency_cm-1": 234, "symmetry": "Ag", "relative_intensity": null, "raman_active": true, "kinetic_energy": "Cl 45%, N 31%, H 18%"}, {"frequency_cm-1": 239, "symmetry": "Ag", "relative_intensity": null, "raman_active": true, "kinetic_energy": "Cl 79%", "motion": "stretches Cd–Cl"}, {"frequency_cm-1": 243, "symmetry": "B1u (∥ c)", "relative_intensity": 5, "raman_active": false, "kinetic_energy": "N 55%, Cl 26%, H 17%", "motion": "shifts NH₄ groups"}, {"frequency_cm-1": 246, "symmetry": "B3u (∥ a)", "relative_intensity": 2, "raman_active": false, "kinetic_energy": "Cl 59%, Cd 30%", "motion": "stretches Cd–Cl"}, {"frequency_cm-1": 246, "symmetry": "B2g", "relative_intensity": null, "raman_active": true, "kinetic_energy": "Cl 71%, Cd 21%", "motion": "stretches Cd–Cl"}, {"frequency_cm-1": 274, "symmetry": "B2g", "relative_intensity": null, "raman_active": true, "kinetic_energy": "N 49%, Cl 35%", "motion": "shifts NH₄ groups"}, {"frequency_cm-1": 1386, "symmetry": "Au", "relative_intensity": null, "raman_active": false, "kinetic_energy": "H 86%", "motion": "bends NH₄ groups"}, {"frequency_cm-1": 1387, "symmetry": "B3g", "relative_intensity": null, "raman_active": true, "kinetic_energy": "H 86%", "motion": "bends NH₄ groups"}, {"frequency_cm-1": 1390, "symmetry": "B2u (∥ b)", "relative_intensity": 28, "raman_active": false, "kinetic_energy": "H 86%", "motion": "bends NH₄ groups"}, {"frequency_cm-1": 1391, "symmetry": "B1g", "relative_intensity": null, "raman_active": true, "kinetic_energy": "H 86%", "motion": "bends NH₄ groups"}, {"frequency_cm-1": 1429, "symmetry": "Ag", "relative_intensity": null, "raman_active": true, "kinetic_energy": "H 87%", "motion": "bends NH₄ groups"}, {"frequency_cm-1": 1433, "symmetry": "B2g", "relative_intensity": null, "raman_active": true, "kinetic_energy": "H 87%", "motion": "bends NH₄ groups"}, {"frequency_cm-1": 1440, "symmetry": "B3u (∥ a)", "relative_intensity": 0, "raman_active": false, "kinetic_energy": "H 86%", "motion": "bends NH₄ groups"}, {"frequency_cm-1": 1443, "symmetry": "B1u (∥ c)", "relative_intensity": 26, "raman_active": false, "kinetic_energy": "H 87%", "motion": "bends NH₄ groups"}, {"frequency_cm-1": 1464, "symmetry": "Ag", "relative_intensity": null, "raman_active": true, "kinetic_energy": "H 85%", "motion": "bends NH₄ groups"}, {"frequency_cm-1": 1466, "symmetry": "B3u (∥ a)", "relative_intensity": 56, "raman_active": false, "kinetic_energy": "H 86%", "motion": "bends NH₄ groups"}, {"frequency_cm-1": 1482, "symmetry": "B1u (∥ c)", "relative_intensity": 37, "raman_active": false, "kinetic_energy": "H 86%", "motion": "bends NH₄ groups"}, {"frequency_cm-1": 1496, "symmetry": "B2g", "relative_intensity": null, "raman_active": true, "kinetic_energy": "H 87%", "motion": "bends NH₄ groups"}, {"frequency_cm-1": 1646, "symmetry": "B1g", "relative_intensity": null, "raman_active": true, "kinetic_energy": "H 100%", "motion": "bends NH₄ groups"}, {"frequency_cm-1": 1647, "symmetry": "B2u (∥ b)", "relative_intensity": 3, "raman_active": false, "kinetic_energy": "H 100%", "motion": "bends NH₄ groups"}, {"frequency_cm-1": 1652, "symmetry": "B3g", "relative_intensity": null, "raman_active": true, "kinetic_energy": "H 100%", "motion": "bends NH₄ groups"}, {"frequency_cm-1": 1652, "symmetry": "Au", "relative_intensity": null, "raman_active": false, "kinetic_energy": "H 100%", "motion": "bends NH₄ groups"}, {"frequency_cm-1": 1713, "symmetry": "B2g", "relative_intensity": null, "raman_active": true, "kinetic_energy": "H 100%", "motion": "bends NH₄ groups"}, {"frequency_cm-1": 1716, "symmetry": "B1u (∥ c)", "relative_intensity": 0, "raman_active": false, "kinetic_energy": "H 100%", "motion": "bends NH₄ groups"}, {"frequency_cm-1": 1717, "symmetry": "Ag", "relative_intensity": null, "raman_active": true, "kinetic_energy": "H 100%", "motion": "bends NH₄ groups"}, {"frequency_cm-1": 1726, "symmetry": "B3u (∥ a)", "relative_intensity": 0, "raman_active": false, "kinetic_energy": "H 100%", "motion": "bends NH₄ groups"}, {"frequency_cm-1": 3285, "symmetry": "Ag", "relative_intensity": null, "raman_active": true, "kinetic_energy": "H 99%", "motion": "stretches N–H symmetrically"}, {"frequency_cm-1": 3286, "symmetry": "B3u (∥ a)", "relative_intensity": 18, "raman_active": false, "kinetic_energy": "H 99%", "motion": "stretches N–H symmetrically"}, {"frequency_cm-1": 3295, "symmetry": "B1u (∥ c)", "relative_intensity": 14, "raman_active": false, "kinetic_energy": "H 99%", "motion": "stretches N–H symmetrically"}, {"frequency_cm-1": 3297, "symmetry": "B2g", "relative_intensity": null, "raman_active": true, "kinetic_energy": "H 100%", "motion": "stretches N–H symmetrically"}, {"frequency_cm-1": 3301, "symmetry": "B1g", "relative_intensity": null, "raman_active": true, "kinetic_energy": "H 92%", "motion": "stretches N–H antisymmetrically"}, {"frequency_cm-1": 3301, "symmetry": "B2u (∥ b)", "relative_intensity": 95, "raman_active": false, "kinetic_energy": "H 92%", "motion": "stretches N–H antisymmetrically"}, {"frequency_cm-1": 3301, "symmetry": "Au", "relative_intensity": null, "raman_active": false, "kinetic_energy": "H 91%", "motion": "stretches N–H antisymmetrically"}, {"frequency_cm-1": 3301, "symmetry": "B3g", "relative_intensity": null, "raman_active": true, "kinetic_energy": "H 91%", "motion": "stretches N–H antisymmetrically"}, {"frequency_cm-1": 3388, "symmetry": "B1u (∥ c)", "relative_intensity": 100, "raman_active": false, "kinetic_energy": "H 92%", "motion": "stretches N–H antisymmetrically"}, {"frequency_cm-1": 3389, "symmetry": "B3u (∥ a)", "relative_intensity": 77, "raman_active": false, "kinetic_energy": "H 92%", "motion": "stretches N–H antisymmetrically"}, {"frequency_cm-1": 3389, "symmetry": "Ag", "relative_intensity": null, "raman_active": true, "kinetic_energy": "H 92%", "motion": "stretches N–H antisymmetrically"}, {"frequency_cm-1": 3402, "symmetry": "B2g", "relative_intensity": null, "raman_active": true, "kinetic_energy": "H 91%", "motion": "stretches N–H antisymmetrically"}, {"frequency_cm-1": 3420, "symmetry": "B3u (∥ a)", "relative_intensity": 22, "raman_active": false, "kinetic_energy": "H 92%", "motion": "stretches N–H antisymmetrically"}, {"frequency_cm-1": 3421, "symmetry": "Ag", "relative_intensity": null, "raman_active": true, "kinetic_energy": "H 92%", "motion": "stretches N–H antisymmetrically"}, {"frequency_cm-1": 3429, "symmetry": "B1u (∥ c)", "relative_intensity": 2, "raman_active": false, "kinetic_energy": "H 92%", "motion": "stretches N–H antisymmetrically"}, {"frequency_cm-1": 3429, "symmetry": "B2g", "relative_intensity": null, "raman_active": true, "kinetic_energy": "H 92%", "motion": "stretches N–H antisymmetrically"}]}}, "ground_state": {"method": "r²SCAN+rVV10", "program": "dft", "energy_above_hull_meV_per_atom": 0, "magnetic_order": "none"}, "notes_on_the_results": {"notes": ["The second strongest line, at 3301 cm⁻¹, is 95% as strong as the strongest, so a small error could make them change places. No line or strength counts as a value, since the structure is unstable.", "The Born charges, as means over directions and each element's atoms, are −0.76 for N, 0.52 for H, 2.31 for Cd and −1.20 for Cl. A line's dipole needn't follow from the mean Born charges, since their principal values run from −1.05 to −0.54 for N, from 0.26 to 0.96 for H and from −1.52 to −0.90 for Cl.", "An imaginary frequency means that in r²SCAN+rVV10 the crystal would distort along that vibration. Moving the atoms along the vibration at 169i cm⁻¹ would lower the space group to P2_12_12_1."]}, "run_times": {"this_property": ["r²SCAN+rVV10 finite-difference Γ-point phonons with their ground state (36 atoms, 20 k-points): 2.4 min on 16 vCPUs (AMD EPYC).", "r²SCAN DFPT permittivity and Born charges with their ground state (36 atoms, 20 k-points, further k-points of its own for the field's response): 25 s on 16 vCPUs (AMD EPYC).", "Together these used 45 vCPU-minutes."]}}